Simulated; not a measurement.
{"material": "amorphous SiO₂/largely crystalline HfO₂ with an oxide layer of Bi, at 3.6×10¹⁴ cations/cm²", "family": "thinner and thicker dipole layers between amorphous silica and largely crystalline hafnia", "design": {"dopant": "Bi", "codopant": null, "share": 50, "cations": 4}, "added_cations_1e14_per_cm2": {"Bi": 3.63}, "method": "Learned potentials made this structure. NEP89 quenched the two films, and PET-MAD relaxed them, and then, with every mass set to 25 u, melted the middle of the stack at 5000 K, held it at 3200 K for 4.5 ps, cooled it to 1400 K in 9 ps and then to 100 K, and relaxed it. r²SCAN at 500 eV (PAW, Γ point, dipole correction) then relaxed it for up to 12 steps, towards 0.12 eV/Å. Atoms tagged 0 stayed where the potentials put them, and those tagged 2 moved as one body. The undoped stacks' and crystalline oxides' values were calculated beforehand in the DFT code, with the same PAW files. A threshold shift is the vacuum step of a blank, which is the same stack with a layer of HfO₂, less this stack's. The blank's layer has as many cations as this one. What HSE06 adds to the blank is taken from a blank with eight. No cell was tested for whether bonds still join the silica to the hafnia.", "check_against_measurements": "At this dose the method failed its check. With La, Al and Y, mean shifts from the blank were 0.165 V off, where predicting no shift gives 0.166, though the three came out in the measured order. From the stack with no layer, which wasn't the check's zero, they were 0.05 V off. The measured values were interpolated or scaled from other doses, and the other elements and quantities are unchecked at this one. No measured shift was compared for Bi.", "limits": "There is no silicon channel, gate metal or fixed charge, and the layer was put at the interface by hand. The potentials have no explicit long-range electrostatics. PET-MAD's energies favour large dipoles more than r²SCAN's do, so it probably exaggerates differences between layers. The slab's free faces can set its gap. The melt's height is fixed by an assumed volume for each oxide, which the added thickness mostly repeats.", "note": "This is one small glass. Its step scatters from glass to glass by 0.6 to 1.2 V, depending on the layer, so only the mean of many is a prediction. A state's shares are as the DFT code divides it among the atoms, and another division would give other shares.", "zero_of_the_shifts": "The blank only adds HfO₂ to HfO₂, which should shift nothing, yet its vacuum step lies 0.21 ± 0.05 V from that of the stack with no layer, for an unknown cause. So the zero of these shifts is unsure by about that much, and those from the blank were mostly more negative than the measured ones.", "threshold_shift_of_all_cells_V": {"mean": -0.483, "standard_error": 0.069, "cells": 128, "mean_from_the_stack_with_no_layer": -0.269}, "r2SCAN": {"vacuum_step_hafnia_less_silica_eV": 0.201, "slab_gap_eV": 2.251, "highest_filled_state_shares": {"O": 0.95, "Si": 0.0, "Hf": 0.05, "Bi": 0.0}, "lowest_empty_state_shares": {"O": 0.41, "Si": 0.03, "Hf": 0.01, "Bi": 0.55}, "threshold_shift_V": -1.814, "largest_force_left_eV_per_angstrom": 0.098, "dopants": {"Bi": {"effective_coordination_number": 3.12, "oxygen_bond_angstrom": 2.133, "share_of_its_oxygens_on_Si": 0.23, "share_of_its_oxygens_on_Hf": 0.77}}, "Si_O_Si_bridges": 45, "oxygens_on_one_Si": 6, "O_O_bonds": 0}, "structure_from_the_learned_potentials": {"cell_angstrom": [10.5, 10.5, 28.0], "elements": "O O O O O O Si O O O O Si O Si O O O O O O Si Si O O O Si O O Si Si O O Si O O O Si Si O O O Si O Si O Si O O O O O Si Si Si O O Si Si O Si O Si O Si O O O Si O O O Si O Hf Hf O O Hf O Hf Hf O O Hf O O Hf O O O O O Hf Hf Hf O O O O O O Hf O Hf O O O Hf O Hf O Hf Hf Hf O O Hf O O O O O O Hf O O O O O O O O Hf O O O Hf Hf O O Hf Hf O O O Bi O Bi Bi O O O Bi O", "tags": "0111001010010010101010111001010000101100101101000110011100100100110111011222112211222222211111112221222212221112211111212111122211211221212221111111111111", "positions_angstrom": [[5.513, 0.102, 5.448], [9.898, 0.882, 10.0], [0.065, 5.883, 11.998], [6.216, 7.163, 10.286], [1.048, 9.253, 6.212], [4.401, 6.578, 8.336], [4.301, 3.415, 9.53], [0.268, 1.223, 5.407], [5.922, 1.216, 12.374], [9.171, 1.807, 7.393], [7.974, 6.078, 5.279], [4.678, 1.972, 13.107], [6.774, 4.021, 6.257], [9.333, 6.546, 8.021], [8.221, 0.078, 11.839], [2.059, 8.61, 8.526], [1.301, 7.818, 10.762], [5.366, 3.629, 8.339], [9.597, 6.595, 9.641], [2.837, 3.448, 8.899], [5.075, 7.7, 9.274], [8.251, 4.642, 6.058], [4.447, 4.641, 10.597], [7.739, 7.01, 12.49], [4.747, 3.635, 12.918], [6.03, 10.327, 8.462], [4.247, 4.987, 6.294], [6.355, 0.117, 10.002], [10.263, 1.562, 8.546], [2.399, 8.841, 10.063], [8.074, 7.434, 7.466], [4.642, 2.486, 6.04], [9.298, 1.867, 5.773], [9.106, 3.44, 5.336], [10.395, 0.942, 12.907], [2.879, 0.58, 5.947], [6.622, 10.478, 11.604], [1.303, 5.865, 13.251], [4.71, 0.629, 7.922], [7.489, 8.835, 5.352], [3.278, 1.327, 12.584], [4.408, 0.924, 6.332], [9.364, 7.131, 15.356], [2.833, 1.381, 11.041], [7.22, 0.104, 7.409], [4.253, 5.014, 12.163], [5.75, 8.758, 8.225], [9.016, 5.047, 7.447], [2.831, 7.26, 6.391], [1.677, 2.542, 10.928], [2.344, 10.394, 10.556], [1.318, 0.357, 6.328], [1.547, 7.996, 7.118], [1.46, 3.602, 9.686], [2.73, 5.385, 12.596], [1.349, 5.203, 9.933], [7.268, 7.373, 6.033], [4.265, 6.544, 6.714], [6.074, 9.028, 12.152], [5.257, 3.793, 6.726], [1.049, 0.831, 7.864], [6.312, 7.412, 11.908], [5.643, 7.14, 6.072], [7.098, 10.354, 5.797], [4.2, 1.978, 10.315], [3.926, 8.332, 10.258], [0.276, 7.023, 7.401], [9.433, 1.197, 11.601], [5.192, 6.315, 12.516], [0.183, 3.112, 8.88], [8.124, 0.929, 5.135], [0.484, 6.431, 10.5], [0.687, 4.81, 14.258], [0.487, 1.813, 22.434], [0.487, 7.068, 22.432], [5.74, 2.966, 22.856], [9.381, 9.713, 19.145], [4.987, 1.352, 16.536], [9.241, 8.218, 22.857], [9.238, 9.653, 21.328], [0.366, 0.84, 18.807], [6.867, 1.151, 17.263], [2.232, 8.216, 22.858], [7.487, 7.07, 22.437], [7.487, 0.564, 20.848], [3.986, 0.564, 20.846], [2.237, 4.402, 21.336], [5.738, 8.217, 22.865], [9.238, 5.776, 22.806], [6.111, 3.238, 16.42], [5.787, 4.542, 19.143], [2.252, 5.053, 19.048], [5.643, 8.436, 17.738], [9.556, 5.134, 15.456], [7.621, 0.124, 18.79], [7.572, 9.092, 17.294], [7.491, 3.29, 21.041], [3.987, 5.815, 20.85], [0.49, 5.807, 20.853], [0.138, 0.034, 16.947], [0.489, 3.281, 21.043], [3.987, 7.066, 22.437], [5.734, 0.526, 22.802], [2.236, 9.651, 21.327], [3.585, 2.152, 17.518], [0.487, 8.531, 21.034], [2.24, 5.774, 22.807], [5.739, 4.406, 21.331], [3.716, 4.867, 16.826], [2.116, 3.41, 17.046], [8.111, 4.822, 16.883], [5.737, 9.654, 21.333], [9.241, 4.404, 21.335], [7.414, 5.846, 18.714], [9.004, 7.041, 18.258], [0.778, 7.691, 17.654], [10.48, 1.127, 15.004], [4.653, 9.859, 16.646], [2.235, 2.963, 22.864], [5.886, 7.14, 19.287], [3.988, 3.289, 21.046], [9.686, 9.654, 15.012], [1.081, 2.571, 18.438], [4.193, 5.8, 18.698], [6.034, 6.435, 17.01], [9.236, 0.523, 22.801], [3.988, 8.538, 21.048], [0.487, 0.557, 20.849], [0.447, 4.845, 16.96], [9.186, 4.698, 19.254], [7.486, 5.816, 20.853], [8.904, 1.782, 18.651], [9.536, 8.617, 16.988], [9.238, 2.965, 22.861], [5.735, 5.775, 22.805], [5.824, 9.826, 19.202], [7.488, 1.82, 22.43], [0.283, 5.892, 18.674], [7.486, 8.538, 21.046], [2.236, 0.521, 22.799], [3.986, 1.816, 22.432], [8.023, 2.836, 17.168], [1.979, 10.013, 19.055], [3.696, 7.647, 17.97], [8.297, 4.612, 13.973], [5.45, 5.0, 15.581], [4.713, 1.697, 14.651], [2.387, 9.127, 17.196], [9.725, 8.253, 13.489], [1.259, 7.395, 13.735], [1.522, 2.182, 15.545], [8.892, 2.709, 11.611], [8.309, 4.714, 11.974], [9.185, 2.48, 15.634]]}, "structure_after_r2SCAN": {"cell_angstrom": [10.5, 10.5, 28.0], "elements": "O O O O O O Si O O O O Si O Si O O O O O O Si Si O O O Si O O Si Si O O Si O O O Si Si O O O Si O Si O Si O O O O O Si Si Si O O Si Si O Si O Si O Si O O O Si O O O Si O Hf Hf O O Hf O Hf Hf O O Hf O O Hf O O O O O Hf Hf Hf O O O O O O Hf O Hf O O O Hf O Hf O Hf Hf Hf O O Hf O O O O O O Hf O O O O O O O O Hf O O O Hf Hf O O Hf Hf O O O Bi O Bi Bi O O O Bi O", "tags": "0111001010010010101010111001010000101100101101000110011100100100110111011222112211222222211111112221222212221112211111212111122211211221212221111111111111", "positions_angstrom": [[5.513, 0.102, 5.448], [9.919, 0.867, 9.993], [0.119, 5.841, 11.985], [6.235, 7.14, 10.263], [1.048, 9.253, 6.212], [4.401, 6.578, 8.336], [4.304, 3.39, 9.528], [0.268, 1.223, 5.407], [5.961, 1.183, 12.346], [9.171, 1.807, 7.393], [7.974, 6.078, 5.279], [4.739, 1.93, 13.12], [6.774, 4.021, 6.257], [9.333, 6.546, 8.021], [8.262, 0.028, 11.824], [2.059, 8.61, 8.526], [1.305, 7.812, 10.754], [5.366, 3.629, 8.339], [9.603, 6.592, 9.636], [2.837, 3.448, 8.899], [5.085, 7.695, 9.277], [8.251, 4.642, 6.058], [4.52, 4.598, 10.587], [7.798, 6.964, 12.461], [4.809, 3.592, 12.918], [6.03, 10.327, 8.462], [4.247, 4.987, 6.294], [6.382, 0.106, 9.992], [10.263, 1.562, 8.546], [2.404, 8.838, 10.068], [8.074, 7.434, 7.466], [4.642, 2.486, 6.04], [9.298, 1.867, 5.773], [9.106, 3.44, 5.336], [10.463, 0.862, 12.908], [2.879, 0.58, 5.947], [6.666, 10.441, 11.594], [1.399, 5.814, 13.193], [4.71, 0.629, 7.922], [7.489, 8.835, 5.352], [3.324, 1.314, 12.592], [4.408, 0.924, 6.332], [9.596, 6.98, 15.387], [2.849, 1.372, 11.059], [7.22, 0.104, 7.409], [4.332, 4.969, 12.15], [5.75, 8.758, 8.225], [9.016, 5.047, 7.447], [2.831, 7.26, 6.391], [1.7, 2.545, 10.937], [2.349, 10.387, 10.566], [1.318, 0.357, 6.328], [1.547, 7.996, 7.118], [1.466, 3.598, 9.693], [2.8, 5.354, 12.497], [1.352, 5.205, 9.895], [7.268, 7.373, 6.033], [4.265, 6.544, 6.714], [6.114, 8.986, 12.125], [5.257, 3.793, 6.726], [1.049, 0.831, 7.864], [6.372, 7.373, 11.887], [5.643, 7.14, 6.072], [7.098, 10.354, 5.797], [4.2, 1.949, 10.294], [3.933, 8.332, 10.25], [0.276, 7.023, 7.401], [9.482, 1.141, 11.625], [5.266, 6.268, 12.499], [0.19, 3.107, 8.883], [8.124, 0.929, 5.135], [0.493, 6.423, 10.492], [0.849, 4.721, 14.189], [0.814, 1.593, 22.42], [0.815, 6.848, 22.418], [6.068, 2.746, 22.842], [9.722, 9.509, 19.1], [5.299, 1.227, 16.515], [9.569, 7.998, 22.843], [9.566, 9.433, 21.315], [0.704, 0.673, 18.806], [7.13, 1.06, 17.38], [2.56, 7.996, 22.845], [7.814, 6.85, 22.424], [7.814, 0.344, 20.834], [4.314, 0.344, 20.832], [2.565, 4.182, 21.322], [6.065, 7.997, 22.851], [9.565, 5.556, 22.792], [6.447, 3.069, 16.351], [6.129, 4.353, 19.09], [2.569, 4.874, 19.011], [5.945, 8.287, 17.714], [9.795, 4.976, 15.489], [7.94, -0.06, 18.798], [7.879, 8.951, 17.281], [7.818, 3.07, 21.027], [4.315, 5.595, 20.837], [0.818, 5.587, 20.839], [0.48, -0.097, 16.924], [0.816, 3.061, 21.03], [4.314, 6.846, 22.423], [6.062, 0.306, 22.789], [2.564, 9.431, 21.313], [3.882, 1.979, 17.488], [0.815, 8.311, 21.02], [2.568, 5.554, 22.793], [6.066, 4.186, 21.318], [4.038, 4.702, 16.804], [2.42, 3.258, 17.04], [8.356, 4.703, 16.893], [6.064, 9.434, 21.319], [9.569, 4.184, 21.321], [7.721, 5.711, 18.722], [9.333, 6.878, 18.289], [1.099, 7.503, 17.627], [10.692, 1.028, 15.049], [4.992, 9.719, 16.609], [2.563, 2.743, 22.85], [6.182, 6.964, 19.28], [4.315, 3.069, 21.032], [9.871, 9.549, 15.059], [1.424, 2.405, 18.443], [4.514, 5.624, 18.693], [6.352, 6.312, 16.978], [9.564, 0.303, 22.787], [4.316, 8.318, 21.034], [0.814, 0.337, 20.835], [0.74, 4.689, 16.934], [9.49, 4.479, 19.208], [7.814, 5.596, 20.839], [9.259, 1.569, 18.676], [9.848, 8.474, 17.041], [9.565, 2.745, 22.847], [6.063, 5.555, 22.791], [6.148, 9.622, 19.2], [7.815, 1.6, 22.416], [0.596, 5.709, 18.669], [7.814, 8.318, 21.032], [2.564, 0.301, 22.786], [4.314, 1.596, 22.418], [8.301, 2.731, 17.316], [2.302, 9.817, 19.01], [4.012, 7.466, 17.939], [8.45, 4.542, 14.016], [5.777, 4.856, 15.566], [4.838, 1.627, 14.656], [2.702, 8.934, 17.162], [9.842, 8.159, 13.547], [1.381, 7.337, 13.689], [1.746, 2.087, 15.52], [8.926, 2.647, 11.642], [8.367, 4.651, 12.031], [9.438, 2.387, 15.746]]}, "run_times": ["melt and quench of 2 cells with the learned potential PET-MAD, 64 runs (154 atoms): 1,754 to 5,091 s each on 4 vCPUs (AMD EPYC, Intel Xeon).", "r²SCAN relaxation, 128 runs (154 atoms): 95 to 1,143 s each on 16 vCPUs (AMD EPYC, Intel Xeon).", "HSE06 single point, 4 runs (154 atoms): 344 to 1,081 s each on 16 vCPUs (AMD EPYC, Intel Xeon)."]}